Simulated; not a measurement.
{"formula": "LiInThBr6", "space_group": "P-31c", "property": "spin–orbit splittings at the band edges", "method": {"name": "r²SCAN with spin–orbit coupling", "program": "dft", "known_error": "In our tests on 11 semiconductors with no atom heavier than tellurium, r²SCAN's split-off energies were typically 5% under the measured ones (in Carrier and Wei, arXiv:cond-mat/0403409), while its gaps are usually too narrow, and its spin splittings have had only one test against measurement (Sakano et al., arXiv:1205.3005)."}, "notes": ["The bands, and so the gap, were made self-consistent with spin–orbit coupling, with no atom moved.", "The crystal has an inversion, which with time reversal keeps every level twofold, so no band's spins are split.", "The remaining notes are on the crystal's structure and ground state.", "The gap of a halide in r²SCAN+rVV10 is typically 25 to 35% too narrow, by our tests.", "With spin–orbit coupling a gap in r²SCAN+rVV10 is usually too narrow, so it needn't be nearer the real one than the gap without."], "values": {"r²SCAN_gap_without_the_coupling_eV": 2.94, "r²SCAN_gap_with_the_coupling_eV": 2.82, "valence_top_at": "Γ", "conduction_bottom_at": "Γ", "valence_spin_splitting_meV": 0, "valence_spin_splitting_coefficient_α_eV_Å": 0, "conduction_spin_splitting_meV": 0, "conduction_spin_splitting_coefficient_α_eV_Å": 0}, "structure": {"cell": {"a": 7.188, "c": 13.838}, "sites": [["Li", "2c", "1/3", "2/3", 0.25], ["In", "2b", 0, 0, 0], ["Th", "2d", "2/3", "1/3", 0.25], ["Br", "12i", 0.01, 0.3734, 0.1327]], "relaxed_in": "r²SCAN+rVV10", "starting_structure": "a calculated one from the Alexandria database"}, "ground_state": {"method": "r²SCAN+rVV10", "program": "dft", "energy_above_hull_meV_per_atom": 41, "magnetic_order": "none"}, "notes_on_the_results": {"notes": ["Without the coupling, neither edge is a threefold level that lies clear of the other bands, so no split-off energy is given."]}, "run_times": {"this_property": ["r²SCAN single point, 2 runs (18 atoms): 16 s (32 k-points) and 20 s (75 k-points) on 4 vCPUs (Intel Xeon).", "r²SCAN single point with band energies (18 atoms, 32 k-points, bands at 28 k-points): 17 s on 16 vCPUs (Intel Xeon).", "r²SCAN single point with band energies (18 atoms, 32 k-points, bands at 9 k-points): 21 s on 4 vCPUs (Intel Xeon).", "r²SCAN+SOC single point with band energies (18 atoms, 32 k-points, with a search for the band edges over many further k-points): 30 s on 16 vCPUs (Intel Xeon).", "Together these used 16 vCPU-minutes."]}}